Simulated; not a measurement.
{"property": "binding of a point defect to a dislocation", "host": "InP", "host_structure": "zinc-blende", "dislocation": "30° Shockley partial", "burgers_vector": "1/6⟨112⟩, 2.41 Å long", "line": "⟨110⟩", "glide_plane": "{111}", "core": "P core", "form": "glide set, with its core atoms paired along the line", "defect": "B in place of In", "series": ["Substitutes for In, and its vacancy, at the 30° Shockley partial (P core) in InP, by defect", "B in place of In at the dislocations of InP, by dislocation"], "definition": "The defect's energy in the perfect crystal less that at its best place found at the core, each over the same cell without it, so that a positive value means attraction. The defect is defined by the atoms added and removed, and may take any shape. The main value has the Fermi level at the middle of each method's own gap, and on each side the charge that HSE06 makes stable there, among those found. The cores' own bands keep their filling.", "cell": "A periodic cell of 576 atoms, 16.7 Å long along the line, has two straight dislocations of opposite sign, joined by a ribbon of intrinsic stacking fault. Each lies 20 Å from the nearest other, and the cell was strained to cancel its mean stress, except along the line. The two cores are chemically unlike, and can carry opposite charges, which shifts each one's electrostatic potential. One dislocation takes the defect.", "method": "Plane-wave PAW DFT in our DFT code, at 0 K, with no vibrations or spin–orbit coupling. Every run has a cutoff of 330 eV (the middle of its fade, and below the program's default for many elements) and Gaussian smearing of 0.01 eV. r²SCAN relaxed the structures, at its own lattice. The values in HSE06 and a dielectric-dependent r²SCAN hybrid (10.3% exact exchange, which is 1/ε∞ in r²SCAN) are single points on those. Each supercell's energy follows our DFT code's search for lower electronic states, magnetic ones included. The reference is a perfect supercell of 576 atoms with the same length along the line. Forces are under 0.02 eV/Å, at the k-point (¼, ¼, ¼). Charged cells have Kumagai and Oba's correction, with r²SCAN's static permittivity (a mean of 12.7), and the two cells are aligned by the potential at the atoms farthest from the cores. A charge counts only where our own test finds its carriers bound to the defect, and not spread through the cell or along a core. A carrier that only a hybrid's own relaxation would trap is missed.", "search": "At the core the learned potential PET-MAD made 67 relaxations, from unlike sites and from random leaps. At each charge of the main search another learned potential relaxed 47 starts. DFT relaxed 16 structures: the lowest of those and some sites picked for their strain or bonding, and at other charges its own lowest and some with a bond opened. The perfect crystal was searched likewise, with 4 in DFT.", "known_errors": "This kind of calculation missed its small check against measurements. In Si, r²SCAN binds neutral O 44% and neutral B 90% more strongly than measured, and neutral Au 53% more weakly, though measurements average over sites. A weaker check of sites, mostly against images of nitride alloys, passed with 9 of 10: in eight cases in GaN, AlN and diamond (four from one experiment) r²SCAN puts the solute on the observed side of the core, as its size alone would, and in GaN it picks the dislocation that gathers more Al, but not the one that gathers more Mg. Binding energies in other hosts, and the charge levels, are unchecked. In 15 repeats, a cell with 1.8 times the atoms changed r²SCAN's binding by 0.025 eV (3%) on average, and by up to 0.08 eV (20%) for a charged dopant in GaAs. In 5, a longer line changed it by 0.016 eV (1%) on average. In 29 random cases, two searches from different seeds, one twice as wide and neither with exchanges of atoms, gave main values within 0.05 eV in 25. For a vacancy and an interstitial in SiC they differed by 0.6 and 0.7 eV (19 and 66%). In 6 cases the energy at some charge differed by over 0.1 eV, so the other charges and the levels are less sure. On 67 bindings in 14 semiconductors, r²SCAN in VASP differed by 0.024 eV (2%) on average, and at most by 0.18 eV (43%), for Cu in InP. That leaves out five in which VASP ended in another spin state, and those in which it gave no value. In 58 tests of r²SCAN, PBEsol and RPBE on small cells, these settings gave forces within 0.5% of those at 600 eV with the default cores.", "charge": {"at_the_core": 0, "in_the_perfect_crystal": 0}, "binding_energy_eV": {"r²SCAN": 0.44, "HSE06": 0.47, "dielectric-dependent r²SCAN hybrid": 0.46}, "agreement": "All find attraction. They span 0.03 eV, or 7% of their mean size.", "by_charge": {"+2": {"r²SCAN at the core": "changes the other dislocation's bonds, probably by passing carriers to it", "r²SCAN in the perfect crystal": "leaves holes in a band"}, "0": {"r²SCAN at the core": "4 P at 2.03–2.10 Å, 0.0 μB", "r²SCAN in the perfect crystal": "4 P at 2.09 Å, 0.0 μB", "binding_eV": {"r²SCAN": 0.44, "HSE06": 0.47}}, "−2": {"r²SCAN at the core": "4 P at 2.00–2.13 Å, 0.0 μB, but not stable while the clean core is neutral, so the core itself may hold these carriers", "r²SCAN in the perfect crystal": "leaves electrons in a band"}}, "charge_levels": {"about": "Transitions between the charges that count, in eV above the perfect crystal's valence edge, so with no shallow, hydrogen-like ones. HSE06 has only the charges that r²SCAN makes stable, or nearly so, in or near its gap, at the core or in the crystal. The core's are given only within the window in which the clean core stays neutral, as judged by the clean array's bands and by opening a bond to trap two carriers.", "r²SCAN": {"crystal's_gap": 1.03, "in_the_perfect_crystal": "none found", "window": [0.49, 0.99], "at_the_core": "none found", "binding_eV_with_the_Fermi_level_at_the_window's_ends": [0.44, 0.44]}, "HSE06": {"crystal's_gap": 1.36, "in_the_perfect_crystal": "none found", "window": [0.55, 1.29], "at_the_core": "none found", "binding_eV_with_the_Fermi_level_at_the_window's_ends": [0.47, 0.47]}}, "by_place": {"about": "r²SCAN's binding at each unlike place that it relaxed, with the charge 0 there and in the perfect crystal. It leaves out 1 where the defect didn't hold that charge or the other dislocation changed, which may be lower.", "columns": ["x from the core's middle (Å)", "y", "the clean site's volume (% over the crystal's)", "nearest atoms", "binding (eV)"], "rows": [[1.0, -6.4, -2.6, "4 P at 2.03–2.10 Å", 0.44], [5.6, 0.5, -1.6, "4 P at 2.03–2.12 Å", 0.29], [3.4, -3.0, -1.1, "4 P at 2.06–2.09 Å", 0.17], [2.0, 0.5, 0.2, "4 P at 2.04–2.16 Å", 0.17], [-9.3, 10.8, 0.1, "4 P at 2.08–2.10 Å", -0.02, "between the dislocations"], [2.5, 0.7, 9.8, "3 P at 1.96–2.01 Å", -0.56]]}, "structures_in_r²SCAN": {"about": "Of the main states. Atoms are given in Å from the guest, with z along the line, and at the core y normal to {111}. The crystal's nearest neighbours are 2.56 Å apart. A Löwdin charge depends on its basis, and suits only a comparison of the two places.", "clean_core": {"period_ang": 8.35, "in_8.35_ang_of_line": {"rings_of_3_4_5_or_7_atoms": {"5": 3}, "atoms_without_their_four_usual_neighbours": {"P bonded to 3 In and 1 P": 2}}, "shortest_and_longest_bonds_ang": {"In–P": [2.51, 2.68], "P–P": [2.24, 2.24]}, "least_and_greatest_bond_angle_deg": [89, 127]}, "at_the_core": {"ang_from_the_core's_middle": 6.5, "side": "the extra half-plane's (compressed)", "clean_site's_Voronoi_volume_percent_over_the_crystal's": -2.6, "clean_site's_neighbours": {"P": 4}, "electron's_potential_energy_at_the_clean_site_over_the_far_atoms'_eV": 0.01, "nearest_atoms": "4 P at 2.03–2.10 Å", "ang_off_its_site": 0.1, "host_atoms_that_moved_over_0.3_bonds": 0, "Lowdin_charge_e": -0.36, "moment_added_to_the_cell_muB": 0.0, "atoms": ["B 0.00 0.00 0.00", "P 0.02 2.03 -0.01", "P 0.97 -0.65 1.71", "P -1.98 -0.66 0.08", "P 0.96 -0.65 -1.75", "In 3.46 0.07 1.87", "In -1.18 3.23 1.93", "In -1.22 3.24 -1.90", "In 1.16 -3.23 1.98", "In -3.50 0.02 -1.90", "In -2.32 -3.23 0.07", "In 1.15 -3.22 -2.06", "In -0.05 0.10 4.03", "In 2.29 3.31 -0.21", "In -0.05 0.11 -4.04", "In 3.45 0.06 -2.16", "In -3.48 0.03 2.13"]}, "in_the_perfect_crystal": {"nearest_atoms": "4 P at 2.09 Å", "ang_off_its_site": 0.0, "host_atoms_that_moved_over_0.3_bonds": 0, "Lowdin_charge_e": -0.35, "moment_added_to_the_cell_muB": 0.0, "relaxation_volume_from_the_cell's_pressure_ang3": -37.3, "atoms": ["B 0.00 0.00 0.00", "P 0.00 2.09 0.00", "P -1.97 -0.70 0.00", "P 0.98 -0.70 1.71", "P 0.98 -0.70 -1.71", "In -1.16 3.27 2.02", "In -3.47 0.00 2.02", "In -1.16 3.27 -2.02", "In -3.47 0.00 -2.02", "In 2.33 3.28 0.00", "In 3.49 0.01 2.01", "In -2.31 -3.29 0.00", "In 1.16 -3.29 2.01", "In 1.16 -3.29 -2.01", "In 3.49 0.01 -2.01", "In -0.01 0.00 4.04", "In -0.01 0.00 -4.04"]}}, "run_times": ["r²SCAN relaxation of the host alone in the dipole's cell, with a search for lower electronic states, in our DFT code (576 atoms): 53 s on one H100.", "a search of a defect's sites and shapes, with the learned potential PET-MAD, 2 runs (576 atoms): 118 to 253 s each on 16 vCPUs (AMD EPYC, Intel Xeon).", "r²SCAN relaxation of the defect in the dipole's cell, with a search for lower electronic states, in our DFT code, 16 runs (576 atoms): 48 to 374 s each on one H100.", "relaxations with a learned potential, and not DFT, 6 runs (576 atoms): 4 to 10 s each on one shared H100.", "r²SCAN relaxation of the host after the guest has left, in the dipole's cell, with a search for lower electronic states, in our DFT code, 2 runs (576 atoms): 56 to 79 s each on one H100.", "HSE06 single point of the defect in the dipole's cell, with a search for lower electronic states, in our DFT code, 2 runs (576 atoms): 124 to 135 s each on one H100.", "HSE06 single point of the host alone in the dipole's cell, with a search for lower electronic states, in our DFT code (576 atoms): 116 s on one H100.", "r²SCAN relaxation of carriers that the clean core traps, in the dipole's cell, with a search for lower electronic states, in our DFT code, 2 runs (576 atoms): 64 to 370 s each on one H200.", "HSE06 single point of carriers that the clean core traps, in the dipole's cell, with a search for lower electronic states, in our DFT code (576 atoms): 123 s on one H100.", "dielectric-dependent r²SCAN hybrid single point of the defect in the dipole's cell, with a search for lower electronic states, in our DFT code (576 atoms): 159 s on one H100.", "dielectric-dependent r²SCAN hybrid single point of the host alone in the dipole's cell, with a search for lower electronic states, in our DFT code (576 atoms): 146 s on one H200.", "r²SCAN relaxation of the host alone in the perfect supercell, with a search for lower electronic states, in our DFT code (576 atoms): 46 s on one H100.", "r²SCAN relaxation of the defect in the perfect supercell, with a search for lower electronic states, in our DFT code (576 atoms): 49 s on one H100.", "r²SCAN relaxation of the defect in the perfect supercell, with a search for lower electronic states, in our DFT code, 3 runs (576 atoms): 51 to 69 s each on one H200.", "HSE06 single point of the defect in the perfect supercell, with a search for lower electronic states, in our DFT code (576 atoms): 106 s on one H200.", "HSE06 single point of the host alone in the perfect supercell, with a search for lower electronic states, in our DFT code (576 atoms): 111 s on one H200.", "dielectric-dependent r²SCAN hybrid single point of the defect in the perfect supercell, with a search for lower electronic states, in our DFT code (576 atoms): 152 s on one H200.", "dielectric-dependent r²SCAN hybrid single point of the host alone in the perfect supercell, with a search for lower electronic states, in our DFT code (576 atoms): 148 s on one H200."]}